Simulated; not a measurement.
{"formula": "CoNb4S8", "space_group": "P6_3/mmc", "property": "magnetic ordering temperature, exchange couplings and magnons", "method": {"name": "r²SCAN linear response, with a classical Monte Carlo", "program": "The DFT code and UppASD 6.0.2"}, "notes": ["The spins are turned slightly, with all the electrons free to relax, and the energy is mapped on E = −Σ J e·e over pairs of unit vectors, so a positive J favours parallel spins.", "The Curie–Weiss temperature is much rougher than an ordering temperature, and can have the wrong sign where couplings compete.", "A coupling's neighbours are the number of such pairs that an atom of its first site has, on average.", "The remaining notes are on the crystal's structure and ground state.", "Without a U, r²SCAN can turn an insulating sulfide or selenide with moments into a metal, as r²SCAN did GaV₄S₈ in our tests, though most such metals had no gap in HSE06 either.", "r²SCAN can give a metal moments that are too large, or that the real one lacks, and can choose the wrong order."], "caution": "Some of these results are doubtful; see the notes after them.", "values": {"neel_temperature_K": 183, "mean_field_temperature_K": 247, "curie_weiss_temperature_K": 55, "model_keeps_the_order": true, "magnon_bandwidth_meV": 78, "fastest_magnon_speed_km_per_s": 23, "mean_spins_with_what_they_induce_μB": {"Co": 2.06}, "chief_couplings": [{"pair": "Co–Co", "distance_Å": 5.99, "neighbours": 2, "spins": "opposed", "J_meV": -14.8}, {"pair": "Co–Co", "distance_Å": 6.69, "neighbours": 6, "spins": "parallel", "J_meV": 6.5}, {"pair": "Co–Co", "distance_Å": 8.98, "neighbours": 12, "spins": "opposed", "J_meV": 0.8}, {"pair": "Co–Co", "distance_Å": 13.05, "neighbours": 12, "spins": "opposed", "J_meV": -0.39}]}, "structure": {"cell": {"a": 6.693, "c": 11.975}, "sites": [["Co", "2a", 0, 0, 0], ["Nb", "2b", 0, 0, 0.25], ["Nb", "6h", 0.4929, 0.9858, 0.25], ["S", "4f", "1/3", "2/3", 0.1166], ["S", "12k", 0.1667, 0.3334, 0.621]], "relaxed_in": "r²SCAN", "starting_structure": "a calculated one from the Materials Project"}, "ground_state": {"method": "r²SCAN", "program": "dft", "energy_above_hull_meV_per_atom": 0, "magnetic_order": "antiferromagnetic"}, "notes_on_the_results": {"notes": ["In this calculation it is a metal.", "All of one atom's couplings add up to: Co +63.8 meV. In such a sum each counts as positive where it favours this order. The model fades them out between 12 and 24 Å, and each sum is of the faded ones, though the chief couplings are given whole. In the model, parallel spins lie 25 meV per spin above this order, with the structure held.", "In the model this order is stable against every small turn, so no spiral, canting or other order lies lower.", "The magnons are from linear spin-wave theory without anisotropy. The higher magnons would be broadened by the electrons' spin flips.", "The response is on a k-mesh of 320 points, with a smearing of 0.1 eV.", "A metal's distant couplings converge slowly. In our test on 142 metals of up to 16 atoms, by the force theorem, a k-mesh 1.5 times as fine, with the couplings faded out by 36 Å, changed the mean-field temperature by a median 1%. It changed those stiffnesses and magnon speeds that we would give as values by a median 3%, and one in ten by over 14%, and it reversed the order's stability against small turns in 9 of the metals."]}, "run_times": {"this_property": ["r²SCAN single point (26 atoms, 48 k-points, spin-polarised, light settings): 6 s on 16 vCPUs (AMD EPYC).", "r²SCAN single point with exchange couplings (26 atoms, 320 k-points, spin-polarised): 16 min on 16 vCPUs (Intel Xeon).", "UppASD, classical Heisenberg Monte Carlo temperature scan with the model's ground state and spin waves (2 spins and 242 couplings per cell, supercells of some thousands of spins): 3.5 min on 2 vCPUs (AMD EPYC).", "Together these used 4.4 vCPU-hours."]}}